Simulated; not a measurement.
{"formula": "MgAu2F8", "space_group": "P2_1/c", "property": "point defect", "of": {"defect": "S on F's site", "site": ["F", "4e", 0.4287, 0.6974, 0.2788]}, "method": {"name": "r²SCAN supercell at one k-point, searched from several starting structures in PBEsol, relaxed in VASP, given its energies by single points in our DFT code, corrected for its size, and set against HSE06's band edges", "program": "VASP 6.6.1 for the supercells' structures, with our DFT code for their energies, our DFT code for the band edges and the permittivity, our DFT code for the search for higher spins, and pydefect 0.10.1 for the correction", "known_error": "Twenty-four acceptors' levels were 0.26 eV from measured ones on average, and mostly too deep; formation energies were 0.5 eV off for Schottky and Frenkel pairs, nearly all in halides, and a like calculation of neutral oxygen vacancies was 0.8 eV off. All those tests but the oxygen vacancies' had VASP's energies for the supercells, and not our DFT code's. For those energies the cells weren't relaxed again in our DFT code, which would usually change the energies only slightly. A capture's relaxation and emission peak are more sensitive to that."}, "notes": ["The remaining notes are on the crystal's structure and ground state.", "In our tests on compounds of Rh, Ir, Pd, Pt or Au with oxygen or a halogen, the gap in r²SCAN was typically 30 to 50% narrower than HSE06's, which may itself be too wide.", "With spin–orbit coupling a gap in r²SCAN is usually too narrow, so it needn't be nearer the real one than the gap without."], "caution": "Some of these results are doubtful; see the notes after them.", "structure": {"cell": {"a": 5.494, "b": 5.543, "c": 10.694, "beta": 109.55}, "sites": [["Mg", "2a", 0, 0, 0], ["Au", "4e", 0.3715, 0.206, 0.3363], ["F", "4e", 0.0739, 0.0986, 0.19], ["F", "4e", 0.1671, 0.2109, 0.4553], ["F", "4e", 0.3251, 0.6866, 0.521], ["F", "4e", 0.4287, 0.6974, 0.2788]], "relaxed_in": "r²SCAN", "starting_structure": "a measured one from the Crystallography Open Database"}, "values": {"host_band_gap_eV": 4.18, "stable_charges": null, "transition_levels": [{"charges": "+2/+1", "above_valence_band_eV": null, "below_conduction_band_eV": null}, {"charges": "+1/0", "above_valence_band_eV": 1.83, "below_conduction_band_eV": 2.35}, {"charges": "0/-1", "above_valence_band_eV": 3.6, "below_conduction_band_eV": 0.59}], "formation_energy_with_fermi_level_at_valence_band_top_eV": {"+2": null, "+1": null, "0": 5.38, "-1": 8.98}, "formation_energy_with_fermi_level_in_mid_gap_eV": 5.38, "growth_for_these_energies": {"favours_the_defect": "most", "chemical_potentials_from_elements_at_0_K_eV": {"S": -3.82, "F": -1.6}, "in_equilibrium_with": ["elemental Au", "solid MgF₂ from the Materials Project", "solid SF₆ from the Materials Project"]}, "unpaired_electrons": {"+2": 1, "+1": null, "0": 1, "-1": 0}, "capture_of_a_carrier": {"charge_before": -1, "captures": "hole", "zero_phonon_line_eV": 3.59, "relaxation_energy_eV": 0.86, "mean_phonon_energy_meV": 32, "huang_rhys_factor": null, "classical_barrier_to_nonradiative_capture_eV": null, "emission_peak_if_radiative_eV": 2.73, "emission_width_at_300_K_eV": 0.53}}, "ground_state": {"method": "r²SCAN", "program": "our DFT code", "energy_above_hull_meV_per_atom": 0, "magnetic_order": "none"}, "notes_on_the_results": {"notes": ["Charges from +3 to −1 were calculated, in a supercell of 88 atoms whose images lie 11.1 Å apart. There, at one mean-value k-point, away from Γ, VASP relaxed 22 defect structures with PBEsol, and then, with r²SCAN, the best at each charge that the defect held. A relaxation stops, often at its first step in the second functional, once it is predicted to gain under 4 meV more in the first or 8 meV in the second, and that gain is counted. One that runs out of steps may have up to 50 meV left. The size correction (after Kumagai and Oba) uses a static permittivity of 3.8 to 4.9 by axis. Of three sites it is on the one that is lowest at a charge of −1, by 0.13 and 0.21 eV in PBEsol. Its other charges were started only there, and on another site its levels may differ. Of the four sites that F has, only three were calculated.", "Aligned by the mean electrostatic potential, HSE06's valence-band top lies 1.04 eV below r²SCAN's, and its conduction-band bottom 0.67 eV above r²SCAN's, whose gap is 2.47 eV with the supercell's settings. These values leave out spin–orbit coupling, which narrows the ground state's gap by 0.14 eV. Unless it is said below, a deep level stays put while those edges move, so its depth changes by that edge's shift.", "The formation energies and levels are from single points in our DFT code with r²SCAN, at the same k-point, on the structures that VASP relaxed: the perfect cell's and the defect's at charges of +3, +2, +1, 0 and −1. The elements' energies are our DFT code's too, as the chemical potentials are. The structures, the spins, the orbitals that decide which states count and the relaxation that follows a capture are VASP's. So are r²SCAN's own gap and band edges above, and the energy by which the perfect crystal traps a carrier, which therefore compares only roughly with the energies here.", "At a charge of −1, it has 2 Au at 2.25 Å and 1 F at 2.72 Å, where F had 1 Au at 1.90 Å, and lies 0.6 Å off the site, and one F atom has moved 0.9 Å off its site. At a charge of 0, with one unpaired electron and 88% of the atoms' spin on one S and one F, it has 1 F at 2.17 Å and 2 Au at 2.25 Å, where F had 1 Au at 1.90 Å, and lies 0.8 Å off the site, and one F atom has moved 1.0 Å off its site. At a charge of +1, with two unpaired electrons and 63% of the atoms' spin on one S, it has 1 Au at 2.20 Å and 2 F at 2.63 to 2.68 Å, where F had 1 Au at 1.90 Å, and lies 0.3 Å off the site. At a charge of +2, with one unpaired electron and 55% of the atoms' spin on one S, it has 2 Au at 2.21 to 2.53 Å and 1 F at 2.58 Å, where F had 1 Au at 1.90 Å, and lies 0.5 Å off the site.", "Where a closed shell's last filled and first empty orbitals lay close in energy and were at least partly localised, our DFT code relaxed it in r²SCAN both without spin and as a triplet. For the charge of −1, where they lay 0.34 eV apart, the triplet lies 0.25 eV higher than the closed shell. No state with opposed spins and no net moment was sought.", "At a charge of −1 the defect can capture a hole from the valence-band top, which frees 3.59 eV. The atoms then move, by 5.7 amu^½ Å in mass-weighted distance, and give 0.86 eV to phonons, so the emission peaks at 2.73 eV. Of that relaxation, 0.27 eV is the correction for the cell's size, mostly for the ions' polarisation beyond it. The motion and its forces are only those within the cell. By the forces that set off that motion, the phonons' mean energy is 32 meV. That makes the band 0.39 eV wide at half its height in the cold, and 0.53 eV at 300 K. The classical barrier to capture and the Huang–Rhys factor are too sensitive to the small forces that were left on the initial structure to be given. Any error in HSE06's gap passes into these energies. Stiff modes rule the phonons' mean energy, so a Huang–Rhys factor made from it would be a lower bound. The hole is taken from its band's edge, though by this method it first traps itself in this crystal, by 0.66 eV, which would lower the zero-phonon line by as much. In our tests in GaN, this method's emission peaks were 0.15 to 0.9 eV too low.", "Not every starting structure settled in the search for a distortion that traps a hole at a charge of −1, so a lower state at a charge of 0 may have been missed.", "This method gives each carrier all of its band edge's move from r²SCAN to HSE06, or none of it, though a carrier may really take a part. Carriers that several atoms near the defect share are given none, which may leave the calculated state too low at a charge of +3, +2 and +1. Carriers in a wide orbital are given all of it, which raises the calculated state by 2.1 eV at a charge of +3, and may be too much. So the energy at a charge of +3 or +2 turns on that, and isn't settled. That leaves the list of stable charges and the level (+2/+1) unsettled.", "These further numbers aren't settled. At a charge of 0 the search for a trapped hole found one that is bound by 3.07 eV, but its level reached the gap's other edge, where this method can't follow it. The distortion that traps the hole costs 0.27 eV, so that its light would peak at 0.84 eV.", "F₂ is taken as no richer than at 1000 K and 1 bar, and all else is at 0 K. The supercell's shape and volume were held, and the strain around this S reaches its images, so the formation energies may be too high or too low.", "The size correction reaches 1.7 eV, so the energy at a charge of +2 is less sure. The level (0/−1) lies inside r²SCAN's own conduction band, and would leave the gap if it moved with that edge to HSE06's. By this method, the last hole at a charge of +2 is bound hardly more deeply, if at all, than one that traps itself in the perfect crystal, which gains 0.66 eV with its self-interaction avoided. So it may belong or pass to the host, and that charge may not be stable. By this method, the last electron at a charge of −1 is bound hardly more deeply, if at all, than one that traps itself in the perfect crystal, which gains 0.97 eV with its self-interaction avoided. So it may belong or pass to the host, and that charge may not be stable. Each charge's spin was chosen at a k-point that splits degenerate levels, and in PBEsol unless another came close there or a triplet was run as above, so a higher one may be the true one. Only the nearest neighbours are listed, so longer bonds may be left out. HSE06 often makes so wide a gap too narrow, by a few tenths of an eV or, in the widest, by over 2 eV, so levels may lie further from one edge or both than is given, and one just inside the true gap may be missed. The edges' error also passes into the formation energies of charged states, and of those with a shallow or localised carrier.", "With two or more holes, this defect may have a lower structure than the search found, since the atoms around it can then bond or move in more ways than were tried. So the values that this is likeliest to change aren't given, and the others are for the structures that were found.", "The remaining notes are on the crystal's structure and ground state.", "Learned potentials relaxed some other structures of this formula and put them higher, and DFT didn't calculate them, so one may still be lower."]}, "run_times": {"this_property": ["Our DFT code, r²SCAN single point (22 atoms, 36 k-points): 12 s on 4 vCPUs (AMD EPYC).", "Our DFT code, HSE06 single point with band energies (22 atoms, 36 k-points, bands at 4 k-points): 2.1 min on 16 vCPUs (AMD EPYC).", "Our DFT code, r²SCAN single point with band energies (22 atoms, 72 k-points, bands at 4 k-points): 19 s on 4 vCPUs (AMD EPYC).", "Our DFT code, r²SCAN DFPT Γ-point phonons, permittivity and Born charges with their ground state (22 atoms, 48 k-points, further k-points of its own for the field's response): 86 s on 16 vCPUs (AMD EPYC).", "pydefect, finite-size charge corrections, 26 runs: 2 to 4 s each on 4 vCPUs, summing to 67 s.", "Our DFT code, r²SCAN relaxation of a supercell's atoms, to compare its spins, 2 runs (88 atoms, 1 k-point): 4.0 min (3 steps) and 12 min (spin-polarised, 7 steps) on 4 vCPUs (Intel Xeon).", "Our DFT code, r²SCAN single point, 6 runs (88 atoms, 1 k-point): from 40 s (charged cell) to 96 s (spin-polarised, charged cell) on 4 vCPUs (Intel Xeon), summing to 7.2 min.", "Its runs, timed or not, include those on the perfect crystal, and any on an element, but not those behind its hull of competing phases."]}}